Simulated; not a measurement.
{"formula": "MoCrGa", "space_group": "I4mm", "property": "optical response and colour of a metal", "method": {"name": "r²SCAN", "program": "dft", "known_error": "In our tests on 21 metals, its reflectance near 633 nm missed the measured one by 4 percentage points in the median, but by 19 to 28 in copper, TiN and AuAl₂, and in an earlier test by 38 in VN."}, "notes": ["The spectrum is that of independent particles, without local fields or spin–orbit coupling. The free electrons' damping isn't calculated, but taken as 0.1 eV. The transitions between bands are smeared by 0.1 eV, and their lifetimes, which would smooth peaks and dips, are left out.", "A reflectance is a flat surface's at normal incidence, and the colour is that of its mirror reflection in daylight. They and ε are means over polarisations. The film is free-standing and has that mean ε, and the sunlight is AM1.5G. The sphere is far smaller than the wavelength, and a value for a range is a mean over photon energy. The dip is the lowest clear local minimum from 390 to 750 nm, and its place is only rough.", "These are the figures of the magnetic order that is given, and can change much with that order. The plasma energy and colour can be far off if the moments are false.", "The lowest plasmon is taken as the first energy at which ε₁ rises through zero with an ε₂ under 2, or under 5 if that zero is sharp. The strongest peak of energy loss can lie far higher. Over 8 eV ε₁ often grazes zero, so the plasmon can be many eV wide, and another zero could have counted. Its energy hasn't been tested against measurement.", "The remaining notes are on the crystal's structure and ground state.", "r²SCAN puts the magnetic metals Cr, Fe and Co too low in energy beside many of their compounds, so one that has been made can seem unstable, most of all where that element is among its competing phases.", "r²SCAN can give a metal moments that are too large, or that the real one lacks, and can choose the wrong order."], "structure": {"cell": {"a": 3.145, "c": 8.64}, "sites": [["Mo", "2a", 0, 0, 0], ["Cr", "2a", 0, 0, 0.35], ["Ga", "2a", 0, 0, 0.6787]], "relaxed_in": "r²SCAN", "starting_structure": "a calculated one from the Alexandria database"}, "values": {"unscreened_plasma_energy_of_free_electrons_eV": 2.04, "least_unscreened_plasma_energy_over_polarisations_eV": 1.51, "polarisation_of_plasmon_and_onset": "across c", "lowest_plasmon_eV": 19.79, "interband_onset_eV": null, "reflectance_percent": {"450 nm": 52, "550 nm": 56, "633 nm": 56, "650 nm": 56}, "permittivity_at_633_nm": {"ε1": 14, "ε2": 32}, "dip_in_reflectance": {"wavelength_nm": 470, "reflectance_percent": 51}, "interband_ε2": {"0.5 eV": 40, "0.75 eV": 36, "1 eV": 24, "1.25 eV": 25, "1.5 eV": 31, "2 eV": 32, "3 eV": 24, "5 eV": 11}, "colour_CIELAB": {"L*": 79, "a*": 0, "b*": 3, "C*": 3}, "sunlight_absorbed_by_an_opaque_piece_percent": 45, "daylight_through_a_10_nm_film_percent": 15, "width_of_hyperbolic_range_eV": 0.0, "absorption_of_a_small_sphere_in_water_um2_per_um3": {"400 to 700 nm": 8.5, "700 to 1350 nm": 2.8}, "mean_interband_ε2_from_800_to_2500_nm": 30}, "ground_state": {"method": "r²SCAN", "program": "dft", "energy_above_hull_meV_per_atom": 142, "magnetic_order": "antiferromagnetic"}, "notes_on_the_results": {"notes": ["The free electrons' plasma energy is 2.04 eV (2.3 across c and 1.5 along c). The plasmon is given for light polarised across c, where the crystal conducts best. That polarisation's ε₁ first rises through zero at 0.23 eV, but with an ε₂ of 78 that is too damped to count as a plasmon. The lowest zero that is sharp, or has little loss, is the plasmon at 19.79 eV.", "Up to 8 eV, the mean ε₂ of the transitions between bands has a local peak of 32 at 2.0 eV. For light polarised across c, the ε₂ of the transitions between bands is already over 1 at 0.3 eV, the lowest energy that is looked at, so no onset is given. A clear window, in which it stays under 1 just above the plasmon, is looked for only where the plasmon lies under 5 eV.", "At 633 nm, depending on the polarisation, it reflects 58% across c and 53% along c, a contrast of 5 points.", "The absorption of a small sphere of it in water has no strong, clear peak between 0.5 and 5 eV, but rises to 46 μm² per μm³ by 5 eV. The sphere's plasmon needs ε₁ near −3.5 and a small ε₂.", "From 3.25 eV to 3.94 eV, ε₁ is negative for one polarisation and positive for another. But to count as hyperbolic it has to be larger in size than ε₂ in both, and no such range is 0.05 eV wide. Within that stretch it comes nearest at 3.47 eV, where ε is −5.1 + 21i across c and 7.2 + 28i along c."]}, "run_times": {"this_property": ["r²SCAN single point with independent-particle optics (6 atoms, 968 k-points, 484-point k-mesh for the optics, 89 bands, k·p interpolation between the k-points, spin-polarised): 2.1 min on 4 vCPUs (Intel Xeon)."]}}